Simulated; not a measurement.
{"formula": "Hf8ON2", "space_group": "C2/m", "property": "Bader charges", "method": {"name": "r²SCAN, with Bader's analysis of the density", "program": "our DFT code", "known_error": "In our tests on over 100 crystals, our DFT code's and VASP's mean charges of an element differed by 0.01 e in the median, and by about 0.3 e at most, in perchlorates, where our DFT code's match a calculation with all the electrons."}, "notes": ["Sites are numbered by element in the order of the structure's list, and are given only where an element's atoms differ by 0.05 e or more.", "A Bader charge is not an oxidation state: in a salt it's usually smaller, and in an alloy it also counts how the atoms share the space.", "Our own script averages the atoms' charges, and gives any maximum of the density on a bond between two like atoms of a non-metal or metalloid to those atoms.", "Electrons between the atoms, as in an electride, count as an atom's unless the density has a maximum there.", "The values leave out spin–orbit coupling."], "values": {"mean_charges_e": {"Hf": 0.69, "O": -1.52, "N": -2.01}, "charges_of_unlike_sites_e": {"Hf1": 0.37, "Hf2": 1.27, "Hf3": 0.56}, "mean_basin_volumes_Å3": {"Hf": 18.8, "O": 9.8, "N": 12.1}}, "structure": {"cell": {"a": 10.079, "b": 7.569, "c": 4.828, "beta": 91.14}, "sites": [["Hf", "4i", 0.1735, 0, 0.7336], ["Hf", "4i", 0.3873, 0, 0.2465], ["Hf", "8j", 0.1065, 0.2142, 0.2397], ["O", "2a", 0, 0, 0], ["N", "4i", 0.3868, 0, 0.7403]], "relaxed_in": "r²SCAN", "starting_structure": "a calculated one from the Alexandria database"}, "ground_state": {"method": "r²SCAN", "program": "our DFT code", "energy_above_hull_meV_per_atom": 31, "magnetic_order": "none"}, "run_times": {"this_property": ["Our DFT code, r²SCAN single point with Bader charges (11 atoms, 480 k-points): 23 s on 16 vCPUs (AMD EPYC)."]}}